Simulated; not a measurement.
{"property": "how strain changes a hop's barrier", "host": "bcc Nb", "formula": "Nb", "defect": "Mo on a site of Nb paired with a vacancy of Nb", "symbol": "Mo_Nb–v_Nb", "method": "Plane-wave PAW DFT, in a supercell of 128 sites with 4×4×4 k-points, Methfessel–Paxton smearing of 0.2 eV and the defect's own symmetry, at 0 K and without vibrations, dispersion or spin–orbit coupling. The starts are the lowest form and the highest saddle of the lowest path for long-range travel that a search with elastic bands had found in r²SCAN, without strain and with an older build. That path keeps the vacancy within 4.7 Å of the guest. PBEsol relaxed the atoms to 0.005 eV/Å without strain, and to 0.01 at each strain of the series. The saddle, to twice those forces, came from a minimum-mode search on 2×2×2 k-points that tested its curvature and order once but not its ends, and was mostly followed by relaxations across that mode and our own Newton steps along it. r²SCAN and RPBE each moved the atoms again, without strain. Each method has its own lattice and elastic constants, and its cutoff's middle is 390 eV in PBEsol, 450 eV in r²SCAN and 390 eV in RPBE. Each relaxed cell was searched for lower electronic states of that symmetry. A strained one starts from the unstrained structure and magnetic order, so another form may come lower under strain. Dipoles come from the stress less the perfect supercell's, averaged over the defect's own symmetry.", "known_error": "This kind missed its check against measurements. The main methods missed five measured migration volumes, all small and four of them in metals, by 93% of their mean size on average, and one in its sign. PBEsol came within 15% on average of ten activation volumes of diffusion in Cu, Ag, Au and Al, but those are mostly the vacancy's formation. Five interstitials' anisotropies at rest in bcc metals came within 4% on average, though four were measured only as one range. No compound or saddle's anisotropy was checked. The k-mesh suits the barrier and the migration volume, in which its error mostly cancels, but is coarse for each state's own relaxation volume and dipole. ", "definitions": "Strain and stress are positive in tension. The conventional cell's a lies along x and its b in the plane of x and y, and tensors are listed as xx, yy, zz, yz, xz and xy. The elastic dipole is minus the formation energy's slope in the strain, with the atoms' chemical potentials fixed. The relaxation volume is that energy's slope in the pressure, where 1 Å³ is 6.24 meV/GPa. It's the crystal's change of volume at a fixed number of sites. An atom's listed neighbours are only its nearest, and may leave out bonds that are over about a tenth longer. So these volumes and the series leave out the new site that a vacancy's atom may take elsewhere, which its formation volume and enthalpy would include. The barrier is the saddle's energy over the lowest form's, which needn't lie beside it, and leaves out the defect's formation. The migration dipole is the saddle's less the mean over the lowest form's orientations, and a positive migration volume means that pressure raises the barrier. Under biaxial strain the crystal is a film on the named plane with a free face, and under uniaxial stress a bar along the named direction with free sides, both by linear elasticity. Slopes are for the printed orientation under each equivalent plane or direction. The series takes at each sign the one that lowers the energy most, as if the defect could turn, and does so for the form and the saddle separately, so it gives the easiest copy of this hop, which needn't be enough for long-range travel. The barrier's slopes hold only while a strain splits the lowest form's orientations by less than kT.", "notes": ["PBEsol's C44 for niobium is about half the measured one.", "Another form lay within 0.15 eV of the lowest, and could fall below it under strain.", "The test that the saddle is of first order didn't settle."], "host_crystal": {"space_group": "Im-3m", "a_b_c_Å": {"PBEsol": [3.271, 3.271, 3.271], "r²SCAN": [3.303, 3.303, 3.303], "RPBE": [3.329, 3.329, 3.329]}, "volume_per_atom_Å3": {"PBEsol": 17.51, "r²SCAN": 18.02, "RPBE": 18.45}, "bulk_modulus_GPa": {"PBEsol": 182, "r²SCAN": 175, "RPBE": 163}, "elastic_constants_in_PBEsol_GPa": {"C11": 265, "C12": 141, "C44": 15}}, "lowest_form": {"structure_in_PBEsol": {"point_group_within_0.04_Å": "4mm", "in_words": "One Mo has 8 Nb at 2.76 to 2.77 Å, and lies on a site of Nb, which in the perfect crystal has 8 neighbours at a mean 2.83 Å. A site of Nb, which in the perfect crystal has 8 neighbours at a mean 2.83 Å, is empty, with 8 Nb at 2.70 to 2.71 Å from its middle.", "nearest_atoms_Å": ["Mo -1.66 0.00 0.00", "Nb 3.20 1.57 -1.57", "Nb 3.20 1.57 1.57", "Nb 3.20 -1.57 -1.57", "Nb 3.20 -1.57 1.57", "Nb 0.05 1.54 -1.54", "Nb 0.05 1.54 1.54", "Nb 0.05 -1.54 -1.54", "Nb 0.05 -1.54 1.54", "Nb -3.21 -1.62 -1.62", "Nb -3.21 -1.62 1.62", "Nb -3.21 1.62 -1.62", "Nb -3.21 1.62 1.62"]}, "Bader_charges_and_volumes_in_PBEsol": "Mo -0.71 e and 19.2 Å³", "elastic_dipole_eV": {"PBEsol": [-11.7, -11.7, -11.7, 0.0, 0.0, 0.0], "r²SCAN": [-11.5, -11.3, -11.3, 0.0, 0.0, 0.0], "RPBE": [-10.8, -10.7, -10.7, 0.0, 0.0, 0.0]}, "relaxation_volume_Å3": {"PBEsol": -10.3, "r²SCAN": -10.4, "RPBE": -10.6}}, "saddle": {"structure_in_PBEsol": {"point_group_within_0.04_Å": "-3m", "in_words": "One Mo lies between the sites, with 6 Nb at 2.76 Å. A site of Nb, which in the perfect crystal has 8 neighbours at a mean 2.83 Å, is empty, with 1 Nb at 2.53 Å and 6 Nb at 2.76 to 2.87 Å from its middle. A second has the same distances. The host's other largest moves are Nb by 0.31 Å and Nb by 0.31 Å.", "nearest_atoms_Å": ["Mo 0.00 0.00 0.00", "Nb -2.28 -2.28 2.28", "Nb 2.28 2.28 -2.28", "Nb 2.50 -0.82 0.82", "Nb -2.37 -2.37 -0.86", "Nb 2.37 -0.86 -2.37", "Nb -2.50 0.82 -0.82", "Nb -0.82 2.50 0.82", "Nb -0.82 -0.82 -2.50", "Nb 0.82 0.82 2.50", "Nb 2.37 2.37 0.86", "Nb 0.82 -2.50 -0.82", "Nb 0.86 -2.37 2.37", "Nb -0.86 2.37 -2.37", "Nb -2.37 0.86 2.37"]}, "Bader_charges_and_volumes_in_PBEsol": "Mo -0.43 e and 21.7 Å³", "elastic_dipole_eV": {"PBEsol": [-11.5, -11.5, -11.5, 2.2, 2.2, -2.2], "r²SCAN": [-11.6, -11.6, -11.6, 2.5, 2.5, -2.5], "RPBE": [-10.3, -10.3, -10.3, 1.9, 1.9, -1.9]}, "relaxation_volume_Å3": {"PBEsol": -10.1, "r²SCAN": -10.6, "RPBE": -10.1}}, "hop": {"largest_moves_between_its_ends": "Mo by (1.7, 1.7, -1.7) Å", "barrier_eV": {"PBEsol": 1.13, "r²SCAN": 1.18, "RPBE": 1.11}, "migration_dipole_eV": {"PBEsol": [0.2, 0.2, 0.2, 2.2, 2.2, -2.2], "r²SCAN": [-0.2, -0.2, -0.2, 2.5, 2.5, -2.5], "RPBE": [0.5, 0.5, 0.5, 1.9, 1.9, -1.9]}, "migration_volume_Å3": {"PBEsol": 0.2, "r²SCAN": -0.2, "RPBE": 0.5}, "slopes_of_the_barrier": {"meV_per_%_of_biaxial_strain": {"(1 1 0), (1 0 -1), (0 1 -1)": {"PBEsol": -56, "r²SCAN": -63, "RPBE": -51}, "(1 -1 0), (1 0 1), (0 1 1)": {"PBEsol": 55, "r²SCAN": 65, "RPBE": 46}}, "meV_per_%_of_strain_under_uniaxial_stress": {"[1 0 0], [0 1 0], [0 0 1]": {"PBEsol": -1, "r²SCAN": 1, "RPBE": -1}}}, "classical_rates_with_an_assumed_prefactor_of_1e13_per_s": {"at_400_°C": {"log10_of_hops_per_s": {"PBEsol": 4.5, "r²SCAN": 4.2, "RPBE": 4.7}, "factor_at_1_GPa_of_pressure": {"PBEsol": 0.98, "r²SCAN": 1.0, "RPBE": 0.95}, "range_of_the_methods_in_decades": 0.5}}}, "agreement_of_the_methods": "Each of the defect's volumes and slopes has 3 methods. Of the 4 that aren't close to zero, they agree on every sign, and their range is a median 12% of the largest size.", "series_in_PBEsol": {"hydrostatic_pressure": {"volume_change_%": [-1.5, 0.0, 1.5], "pressure_GPa": [2.82, 0.0, -2.65], "lowest_form": {"mean_distance_from_Mo_to_its_8_nearest_Nb_Å": [2.755, 2.767, 2.78], "mean_distance_from_an_empty_site_of_Nb_to_its_neighbours_Å": [2.686, 2.705, 2.724]}, "saddle": {"mean_distance_from_Mo_to_its_6_nearest_Nb_Å": [2.75, 2.763, 2.776], "mean_distance_from_an_empty_site_of_Nb_to_its_neighbours_less_any_that_has_left_its_site_Å": [2.759, 2.776, 2.792]}, "barrier_eV": [1.137, 1.135, 1.132]}, "biaxial_strain_on_(1 1 0)_unless_another_is_named": {"strain_%": [-2.0, -1.0, 0.0, 1.0, 2.0], "stress_GPa": [-2.98, -1.47, 0.0, 1.09, 1.8], "volume_change_per_unit_strain": 0.49, "lowest_form": {"plane": ["(1 1 0)", "(1 1 0)", null, "(0 1 -1)", "(0 1 -1)"], "mean_distance_from_Mo_to_its_8_nearest_Nb_Å": [2.762, 2.764, 2.767, 2.773, 2.778], "mean_distance_from_an_empty_site_of_Nb_to_its_neighbours_Å": [2.692, 2.698, 2.705, 2.711, 2.719]}, "saddle": {"plane": ["(1 -1 0)", "(1 -1 0)", null, "(1 1 0)", "(1 1 0)"], "mean_distance_from_Mo_to_its_6_nearest_Nb_Å": [2.764, 2.765, 2.763, 2.773, 2.776], "mean_distance_from_an_empty_site_of_Nb_to_its_neighbours_less_any_that_has_left_its_site_Å": [2.767, 2.772, 2.776, 2.782, 2.788]}, "barrier_eV": [1.041, 1.08, 1.135, 1.085, 1.062]}, "uniaxial_stress_along_[1 0 0]_unless_another_is_named": {"strain_%": [-1.0, 0.0, 1.0], "stress_GPa": [-1.64, 0.0, 1.69], "volume_change_per_unit_strain": 0.3, "lowest_form": {"direction": ["[0 1 0]", null, "[1 0 0]"], "mean_distance_from_Mo_to_its_8_nearest_Nb_Å": [2.765, 2.767, 2.77], "mean_distance_from_an_empty_site_of_Nb_to_its_neighbours_Å": [2.701, 2.705, 2.71]}, "saddle": {"mean_distance_from_Mo_to_its_6_nearest_Nb_Å": [2.761, 2.763, 2.766], "mean_distance_from_an_empty_site_of_Nb_to_its_neighbours_less_any_that_has_left_its_site_Å": [2.772, 2.776, 2.779]}, "barrier_eV": [1.123, 1.135, 1.121]}}, "run_times": ["PBEsol relaxation and search for lower states of the perfect supercell, in the DFT code (128 atoms): 72 s on 32 vCPUs (AMD EPYC).", "PBEsol relaxation and search for lower states, in the DFT code, 2 runs (127 atoms): 637 to 1,364 s each on 32 vCPUs (Intel Xeon).", "PBEsol relaxations and searches for lower states under strain of the perfect supercell, in the DFT code, 6 runs (128 atoms): 153 to 750 s each on 32 vCPUs (AMD EPYC, AMD EPYC 9755, Intel Xeon).", "PBEsol relaxations and searches for lower states under strain, in the DFT code, 3 runs (127 atoms): 712 to 3,583 s each on 32 vCPUs (AMD EPYC, Intel Xeon).", "PBEsol saddle search, in the DFT code (127 atoms): 1,319 s on 32 vCPUs (Intel Xeon).", "PBEsol saddle search and search for lower states, in the DFT code (127 atoms): 298 s on 32 vCPUs (AMD EPYC).", "PBEsol saddle searches and searches for lower states under strain, in the DFT code, 3 runs (127 atoms): 1,209 to 2,650 s each on 32 vCPUs (AMD EPYC, Intel Xeon).", "r²SCAN relaxation and search for lower states of the perfect supercell, in the DFT code (128 atoms): 108 s on 32 vCPUs (Intel Xeon).", "r²SCAN relaxation and search for lower states, in the DFT code (127 atoms): 815 s on 32 vCPUs (AMD EPYC).", "r²SCAN saddle search and search for lower states, in the DFT code (127 atoms): 1,319 s on 32 vCPUs (Intel Xeon).", "RPBE relaxation and search for lower states of the perfect supercell, in the DFT code (128 atoms): 79 s on 32 vCPUs (AMD EPYC).", "RPBE relaxation and search for lower states, in the DFT code (127 atoms): 475 s on 32 vCPUs (Intel Xeon).", "RPBE saddle search and search for lower states, in the DFT code (127 atoms): 523 s on 32 vCPUs (Intel Xeon)."]}